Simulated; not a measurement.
{"formula": "Li4Be3(AsO4)3Cl", "space_group": "P-43n", "property": "band gap under pressure", "method": {"name": "r²SCAN, from cells of slightly less and more volume with the shape and atoms relaxed, at 0 K", "program": "dft", "known_error": "In our tests of r²SCAN on nine mostly stiff crystals without moments, the gap's dE/d ln V was on average 1.0 eV from the measured one and its dE/dP 7 meV per GPa, though a soft crystal's error per GPa can be many times that."}, "notes": ["The remaining notes are on the crystal's structure and ground state.", "The gap in r²SCAN is typically 20 to 30% too narrow, by our tests."], "values": {"gap_slope_with_pressure_meV_per_GPa": 73.0, "gap_slope_with_log_volume_eV": -4.84, "least_direct_gap_slope_with_log_volume_eV": -4.84, "hydrostatic_bulk_modulus_GPa": 66.3}, "structure": {"cell": {"a": 8.226}, "sites": [["Li", "8e", 0.171, 0.171, 0.171], ["Be", "6c", 0.25, 0.5, 0], ["As", "6d", 0.25, 0, 0.5], ["O", "24i", 0.0948, 0.3588, 0.6356], ["Cl", "2a", 0, 0, 0]], "relaxed_in": "r²SCAN", "starting_structure": "a measured one from the Crystallography Open Database"}, "ground_state": {"method": "r²SCAN", "program": "dft", "energy_above_hull_meV_per_atom": 0, "band_gap_eV": 5.54, "magnetic_order": "none"}, "notes_on_the_results": {"notes": ["With 2% less and more volume (steps of 0.02 in ln V), and the shape and atoms relaxed, the pressure changes by +1.39 and −1.26 GPa, which is a bulk modulus of 66.3 GPa.", "The r²SCAN gap changes by +95 meV when squeezed and by −99 meV when stretched, so dE/d ln V is −4.84 eV and dE/dP is 73.0 meV per GPa.", "The gap stays direct, so the least direct gap has nearly the same slope."]}, "run_times": {"this_property": ["r²SCAN relaxation in a fixed cell, 3 runs (46 atoms, 5×5×5 k-mesh): from 18 s (1 step) to 46 s (4 steps) on 16 vCPUs (AMD EPYC), summing to 1.7 min.", "r²SCAN single point with band energies, 3 runs (46 atoms, 3×3×3 k-mesh, bands at 6 k-points): 10 to 12 s each on 16 vCPUs (AMD EPYC), summing to 32 s.", "Together these used 36 vCPU-minutes."]}}